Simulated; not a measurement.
{"formula": "CoVO4", "space_group": "Cmcm", "property": "relaxed structure and formation energy", "method": {"name": "r²SCAN+U (U = 2.3 eV on Co and 1 eV on V)", "program": "dft", "known_error": "On oxides and halides with a U in our tests, it missed measured formation enthalpies by 0.03 eV per atom and volumes by 1% on average. Its competing phases and elements may have used any of our builds. Put on one zero, their energies agreed within 0.13 meV per atom in nine of ten, but about one magnetic run in fifty ended in another state."}, "notes": ["A learned potential took the relaxation's first steps, and DFT finished it. No distortion of lower symmetry was looked for, except any that an order of spins or orbitals brings, so the crystal may be unstable against one.", "The hull is built from a list of measured and predicted phases of these elements, in the same method. Most of those were relaxed by a learned potential and then loosely by DFT, which in a few left the potential's cell as it was.", "The energies of the metals with a U, and of O₂, F₂ and Cl₂, each have a shift that is fitted to measured formation enthalpies.", "A label such as O1 counts that element's sites, in the structure's order.", "The formation energy is relative to Co's fitted energy, V's fitted energy and O₂'s fitted energy.", "The relaxed crystal is itself among the listed phases, one from the Materials Project.", "In a compound of low-spin Fe, Co or Ni without moments, the gap in r²SCAN+U can be too wide as well as too narrow."], "structure": {"cell": {"a": 5.451, "b": 8.128, "c": 5.763}, "sites": [["Co", "4a", 0, 0, 0], ["V", "4c", 0, 0.3536, 0.25], ["O", "8f", 0, 0.2306, 0.0228], ["O", "8g", 0.2308, 0.9828, 0.25]], "relaxed_in": "r²SCAN+U (U = 2.3 eV on Co and 1 eV on V)", "before_relaxation": {"source": "a calculated one from the Materials Project", "space_group": "Cmcm", "cell": {"a": 5.507, "b": 8.31, "c": 5.863}, "sites": [["Co", "4a", 0, 0, 0], ["V", "4c", 0, 0.352, 0.25], ["O", "8f", 0, 0.2271, 0.0237], ["O", "8g", 0.2295, 0.9815, 0.25]]}}, "values": {"formation_energy_eV_per_atom": -1.81, "energy_above_hull_meV_per_atom": 38, "band_gap_eV": 1.89, "gap_is_direct": false, "least_direct_gap_eV": 2.03, "density_g_per_cm3": 4.52, "volume_Å3_per_atom": 10.64, "magnetic_order": "none", "dimensions_of_bonding": 3, "is_polar": false, "nearest_neighbours_Å": {"V–O": 1.65, "Co–O": 1.88}, "neighbours": {"Co": "6 O (2 at 1.88 and 4 at 1.92 Å) [CoO₆ octahedron, angles 82 to 98°]", "V": "4 O (2 at 1.65 and 2 at 1.80 Å) [VO₄ tetrahedron]", "O1": "1 V at 1.65 Å and 1 Co at 1.88 Å (V–O–Co 131°)", "O2": "1 V at 1.80 Å and 2 Co at 1.92 Å"}, "shortest_distances_of_other_pairs_Å": {"Co–Co": 2.88, "Co–V": 3.22, "V–V": 3.74}, "lowest_mixture_of_other_formulas": [{"formula": "CoV2O6", "space_group": "C2/m", "share_of_atoms": 0.75, "formation_energy_eV_per_atom": -2.125, "structure_is_from": "the Materials Project"}, {"formula": "Co3O4", "space_group": "Fd-3m", "share_of_atoms": 0.194, "formation_energy_eV_per_atom": -1.309, "structure_is_from": "the Materials Project"}, {"formula": "O2", "share_of_atoms": 0.056}], "energy_above_that_mixture_meV_per_atom": 38}, "notes_on_the_results": {"notes": ["Through its 6 O, Co shares edges with 2 Co, and corners with 6 V. Through its 4 O, V shares corners with 6 Co.", "The CoV₂O₆ in the mixture lies 2 meV per atom below a measured form, which is in space group P-1 (COD 2002873).", "Only estimates put some other structures of this formula higher, so one may still be lower. They rest partly on a stored DFT result in the DFT code's r²SCAN+U+rVV10, shifted by a fit to the scale of the DFT code's r²SCAN+U, and partly on a structure that a learned potential relaxed, and DFT didn't. The nearest are in space groups Imma and Pnma, and are estimated to lie about 25 and 55 meV per atom higher.", "This is the lowest state found from six collinear starts. With the two compared states relaxed and with the full k-points, this state lies 109 meV per Co below parallel spins. Of the final runs with clear moments, the lowest is antiferromagnetic, with moments of up to 3.0 μB, and lies 96 meV per Co above the ground state.", "Occupations of the d shells' natural orbitals, out of 1 for each spin, with U = 2.3 eV on Co and 1 eV on V: Co, 0.99 × 2, 0.98, 0.32 × 2 in both spins; V, 0.38, 0.33, 0.32, 0.30, 0.28 in both spins.", "A run that starts from free atoms' orbitals, with high parallel spins, ends instead in another insulating state with moments of 3.0 μB. That lies 95 meV per atom above the lowest state that a search of the orbitals finds, with both on a starting guess that a learned potential had relaxed and DFT hadn't.", "The band gap is indirect, from the zone-boundary point k = (0.5, 0.5, 0) to Γ. The least direct gap lies at Γ. Here k is in the reciprocal axes of the conventional cell."]}, "run_times": {"relaxation_and_ground_state": ["The learned potential PET-OMat, first guess at the structure, which DFT may not use (12 atoms): 15 s on 4 vCPUs (AMD EPYC).", "r²SCAN+U single point, 10 runs (12 atoms): from 6 s (48 k-points, light settings) to 29 s (288 k-points, spin-polarised) on 4 vCPUs (AMD EPYC), summing to 2.5 min.", "r²SCAN+U single point, 4 runs (24 atoms, spin-polarised): from 11 s (64 k-points, light settings) to 15 s (90 k-points, light settings) on 16 vCPUs (AMD EPYC), summing to 52 s.", "r²SCAN+U search for the lowest filling of the orbitals, 2 runs (12 atoms, 3×3×3 k-mesh, spin-polarised, light settings): 83 s to 2.9 min each on 4 vCPUs (AMD EPYC).", "r²SCAN+U relaxation, 2 runs (12 atoms, spin-polarised): 26 s (72 k-points, 6 steps) and 32 s (60 k-points, 8 steps) on 4 vCPUs (AMD EPYC).", "r²SCAN+U relaxation, 2 runs: 11 s (12 atoms, 320 k-points, 5 steps) and 16 s (24 atoms, 36 k-points, spin-polarised, 7 steps) on 16 vCPUs (AMD EPYC).", "r²SCAN+U single point with band energies (12 atoms, 320 k-points, bands at 92 k-points): 8 s on 16 vCPUs (AMD EPYC).", "r²SCAN+U single point with band energies (12 atoms, 320 k-points, bands at 26 k-points): 13 s on 4 vCPUs (AMD EPYC).", "Together these used 56 vCPU-minutes."]}}